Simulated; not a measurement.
{"formula": "YAgPb", "space_group": "P-62m", "property": "optical response and colour of a metal", "method": {"name": "r²SCAN", "program": "dft", "known_error": "In our tests on 21 metals, its reflectance near 633 nm missed the measured one by 4 percentage points in the median, but by 19 to 28 in copper, TiN and AuAl₂, and in an earlier test by 38 in VN."}, "notes": ["The spectrum is that of independent particles, without local fields or spin–orbit coupling. The free electrons' damping isn't calculated, but taken as 0.1 eV. The transitions between bands are smeared by 0.1 eV, and their lifetimes, which would smooth peaks and dips, are left out.", "A reflectance is a flat surface's at normal incidence, and the colour is that of its mirror reflection in daylight. They and ε are means over polarisations. The film is free-standing and has that mean ε, and the sunlight is AM1.5G. The sphere is far smaller than the wavelength, and a value for a range is a mean over photon energy. The dip is the lowest clear local minimum from 390 to 750 nm, and its place is only rough.", "r²SCAN puts the filled d bands of Ag too high, so any transitions from them begin too low, in a true metal by some tenths of an eV.", "The remaining notes are on the crystal's structure and ground state.", "A real form can lie above another if it is made at high pressure or temperature. DFT can also misrank two forms, as r²SCAN puts rutile above anatase, and hcp Co above bcc."], "caution": "Some of these results are doubtful; see the notes after them.", "structure": {"cell": {"a": 7.527, "c": 4.513}, "sites": [["Y", "3f", 0.4241, 0, 0], ["Ag", "3g", 0.7527, 0, 0.5], ["Pb", "1a", 0, 0, 0], ["Pb", "2d", "1/3", "2/3", 0.5]], "relaxed_in": "r²SCAN", "starting_structure": "a calculated one from the Materials Project"}, "values": {"unscreened_plasma_energy_of_free_electrons_eV": null, "polarisation_of_plasmon_and_onset": "none, as they are those of the mean ε", "lowest_plasmon_eV": null, "interband_onset_eV": null, "reflectance_percent": {"450 nm": 56, "550 nm": 52, "633 nm": 50, "650 nm": 49}, "permittivity_at_633_nm": {"ε1": 11, "ε2": 21}, "dip_in_reflectance": {"wavelength_nm": 670, "reflectance_percent": 49}, "interband_ε2": {"0.5 eV": 22, "0.75 eV": 18, "1 eV": 24, "1.25 eV": 26, "1.5 eV": 25, "2 eV": 22, "3 eV": 17, "5 eV": 7.1}, "colour_CIELAB": {"L*": 77, "a*": 1, "b*": -4, "C*": 4}, "sunlight_absorbed_by_an_opaque_piece_percent": 48, "daylight_through_a_10_nm_film_percent": 20, "width_of_hyperbolic_range_eV": 0.0, "absorption_of_a_small_sphere_in_water_um2_per_um3": {"400 to 700 nm": 11, "700 to 1350 nm": 3.8}, "mean_interband_ε2_from_800_to_2500_nm": 22}, "ground_state": {"method": "r²SCAN", "program": "dft", "energy_above_hull_meV_per_atom": 20, "magnetic_order": "none"}, "notes_on_the_results": {"notes": ["In this method it is a semimetal, whose few free carriers depend on how the Fermi level is smeared. Their plasma energy comes out about 1.3 eV (1.0 across c and 1.7 along c), which is too rough to count as a value, and the plasmon gets none either.", "Up to 8 eV, the mean ε₂ of the transitions between bands has a local peak of 27 at 1.2 eV. It is already over 1 at 0.3 eV, the lowest energy that is looked at, so no onset is given.", "At 633 nm, depending on the polarisation, it reflects 51% across c and 47% along c, a contrast of 4 points.", "The absorption of a small sphere of it in water has no strong, clear peak between 0.5 and 5 eV, but rises to 74 μm² per μm³ by 5 eV. The sphere's plasmon needs ε₁ near −3.5 and a small ε₂.", "From 2.67 eV to 3.00 eV, ε₁ is negative for one polarisation and positive for another, and that is the widest of several such stretches. But to count as hyperbolic it has to be larger in size than ε₂ in both, and no such range is 0.05 eV wide. Within that stretch it comes nearest at 2.73 eV, where ε is −2.3 + 24i across c and 1.5 + 18i along c.", "The remaining notes are on the crystal's structure and ground state.", "The crystal lies 20 meV per atom above another structure of this formula, one built by analogy with a form of TbAgPb, in space group P6_3mc."]}, "run_times": {"this_property": ["r²SCAN single point with independent-particle optics (9 atoms, 360 k-points, 77 empty bands): 45 min on 4 vCPUs (AMD EPYC)."]}}